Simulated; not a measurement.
{"formula": "Rb3CuSe2", "space_group": "R-3c", "property": "band gap", "method": {"name": "HSE06, without phonons or spin–orbit coupling, but for the values that name the coupling", "program": "dft", "known_error": "In our tests on 80 compounds of Cu or Ag, HSE06 missed the measured gap by 0.35 eV on average, and was usually too narrow."}, "values": {"band_gap_eV": 2.85, "gap_type": "direct", "valence_top_at": "Γ", "conduction_bottom_at": "Γ", "least_direct_gap_eV": 2.85, "band_gap_with_spin_orbit_eV": 2.77}, "structure": {"cell": {"a": 9.266, "c": 17.988}, "sites": [["Rb", "18e", 0.2837, 0, 0.25], ["Cu", "6b", 0, 0, 0], ["Se", "12c", 0, 0, 0.1245]], "relaxed_in": "r²SCAN+rVV10", "starting_structure": "a calculated one from the Open Quantum Materials Database"}, "ground_state": {"method": "r²SCAN+rVV10", "program": "dft", "energy_above_hull_meV_per_atom": 0, "band_gap_eV": 2.08, "magnetic_order": "none"}, "notes_on_the_results": {"notes": ["The gap with spin–orbit coupling is HSE06's, less the 0.08 eV that the coupling takes from the gap in r²SCAN on this structure."]}, "run_times": {"this_property": ["HSE06 single point with band energies (12 atoms, 3×3×3 k-mesh, bands at 3 k-points): 26 s on 16 vCPUs (AMD EPYC).", "r²SCAN single point, 2 runs (12 atoms): 10 s (3×3×3 k-mesh) and 20 s (80 k-points) on 4 vCPUs (Intel Xeon).", "r²SCAN single point with band energies, 2 runs (12 atoms, 3×3×3 k-mesh): 6 s (bands at 3 k-points) and 12 s (bands at 35 k-points) on 4 vCPUs (AMD EPYC).", "r²SCAN+SOC single point with band energies (12 atoms, 3×3×3 k-mesh, with a search for the band edges over many further k-points): 12 s on 16 vCPUs (Intel Xeon).", "Together these used 13 vCPU-minutes.", "Of these, the runs added for a study of the band edges with spin–orbit coupling (methods run: r²SCAN, r²SCAN+SOC) used 6.4 vCPU-minutes.", "A calculation may also rest on runs that weren't added for it."]}}